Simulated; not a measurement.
{"formula": "CdZn3Se4", "space_group": "P-4m2", "property": "surface energy and band edges", "of": {"face": "(1 0 0)", "terminations": ["CdZnSe2, with Zn2Se2 at 2.03 Å beneath it as cut", "Zn2Se2, with CdZnSe2 at 2.03 Å beneath it as cut"]}, "method": {"name": "r²SCAN+rVV10 on a slab, with HSE06 for the band edges that are marked so", "program": "dft", "known_error": "In our tests on ten faces, ionisation energies were on average 0.4 eV off in HSE06 and 0.8 in r²SCAN, and up to 1.1 and 1.7 too low (MgO), and seven faces' affinities 0.3 and 0.4 eV off on average, and up to 0.9 and 1.2; the surface energy is untested."}, "notes": ["The cut breaks 6.4 Zn–Se (2.45 Å) and 2.1 Cd–Se (2.62 Å) bonds per nm², for the two new faces together.", "The slab's two sides differ, so its energy and stress are their means, and any pair of numbers is in the order of the terminations.", "The slab is bare and stoichiometric. A learned potential (PET-OMat) chose its cut and starting positions, from which r²SCAN+rVV10 relaxed it, with its middle held. A reconstruction may have been missed.", "The remaining notes are on the crystal's structure and ground state.", "The gap in r²SCAN+rVV10 is typically 20 to 30% too narrow, by our tests."], "values": {"mean_surface_energy_J_per_m2": 0.52, "ionisation_energy_eV": [5.89, 5.96], "electron_affinity_eV": [4.35, 4.42], "ionisation_energy_hse06_eV": [6.2, 6.28], "electron_affinity_hse06_eV": [4.09, 4.17], "mean_tensile_surface_stress_averaged_over_directions_N_per_m": 0.4, "outer_atoms_move_out_from_slab_middle_A": [{"Cd": -0.44, "Zn": -0.53, "Se": 0.16}, {"Zn": -0.49, "Se": {"least": 0.1, "greatest": 0.31}}]}, "structure": {"cell": {"a": 4.051, "c": 11.604}, "sites": [["Cd", "1a", 0, 0, 0], ["Zn", "1d", 0, 0, 0.5], ["Zn", "2f", 0.5, 0.5, 0.2616], ["Se", "2g", 0, 0.5, 0.1432], ["Se", "2g", 0, 0.5, 0.6192]], "relaxed_in": "r²SCAN+rVV10", "starting_structure": "a calculated one from the Alexandria database", "slab": {"atoms": 40, "thickness_A": 20.3, "surface_cell": {"a": 4.05, "b": 11.6, "gamma": 90.0}}}, "ground_state": {"method": "r²SCAN+rVV10", "program": "dft", "energy_above_hull_meV_per_atom": 10, "magnetic_order": "none"}, "run_times": {"this_property": ["The learned potential PET-OMat, first guess at the structure, which DFT may not use (8 atoms): 9 s on 4 vCPUs (AMD EPYC).", "The learned potential PET-OMat, screening and relaxations of candidate slabs, 3 runs (at most 128 atoms): from 21 s (1 face) to 3.3 min (14 faces) on 16 vCPUs, summing to 4.1 min.", "r²SCAN+rVV10 relaxation in a fixed cell, 7 runs (cell with vacuum): from 12 s (16 atoms, 9 k-points, 4 steps) to 70 s (72 atoms, 3 k-points, 5 steps) on 16 vCPUs (AMD EPYC), summing to 3.6 min.", "r²SCAN+rVV10 relaxation in a fixed cell (16 atoms, 9 k-points, cell with vacuum, 4 steps): 20 s on 4 vCPUs (AMD EPYC).", "r²SCAN+rVV10 single point, 7 runs (cell with vacuum): from 17 s (32 atoms, 16 k-points) to 74 s (72 atoms, 8 k-points) on 16 vCPUs (AMD EPYC), summing to 4.3 min.", "r²SCAN+rVV10 single point, 10 runs: from 13 s (8 atoms, 60 k-points) to 55 s (24 atoms, 10 k-points, cell with vacuum) on 4 vCPUs (AMD EPYC), summing to 4.4 min.", "r²SCAN+rVV10 single point with band energies, 4 runs (cell with vacuum): from 26 s (32 atoms, 16 k-points, bands at 17 k-points) to 4.2 min (72 atoms, 8 k-points, bands at 18 k-points) on 16 vCPUs (AMD EPYC), summing to 6.2 min.", "r²SCAN+rVV10 single point with band energies, 2 runs (8 atoms, bands at 1 k-point): 9 s (36 k-points) and 10 s (50 k-points) on 4 vCPUs (AMD EPYC).", "HSE06 single point (8 atoms, 50 k-points): 9 s on 16 vCPUs (AMD EPYC).", "HSE06 single point (48 atoms, 3 k-points, cell with vacuum): 15 min on 32 vCPUs (AMD EPYC).", "HSE06 single point, 3 runs (cell with vacuum): from 1.7 min (16 atoms, 9 k-points) to 5.8 min (24 atoms, 6 k-points) on 16 vCPUs (AMD EPYC), summing to 10 min.", "Together these used 16 vCPU-hours.", "These runs were for 4 cuts of its faces together."]}}